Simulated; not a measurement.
{"subject": "Diffusion of one Hf adatom on Si(100)-(2×1), with one H on each dimer atom", "series": ["Adatoms on Si(100)-(2×1), with one H on each dimer atom, in which the adatom changes"], "substrate": "The cell has H₂₄Si₅₆ and one adatom, in 10.87 × 10.87 Å at 90°, and is 25.8 Å high. The slab was cut from the bulk crystal, with 7 atomic layers and an H-capped back. The lowest 2 layers and their H are held. Its lattice constants are r²SCAN+rVV10's. This is the flat monohydride, whereas a wafer that was last cleaned in HF is rougher and richer in H. The clean slab was relaxed in each semilocal method, also from one random shake, which found nothing lower by over 0.02 eV.", "method": {"r²SCAN+rVV10": "Plane-wave PAW in the DFT code, with a cutoff of 510 eV (the middle of a smooth one), 2 × 2 k-points shifted off Γ, Gaussian smearing of 0.01 eV extrapolated to zero, and a dipole correction. Spin is collinear, with a free moment. Each site and saddle is converged to 0.03 eV/Å on DFT's own forces, and each saddle's DFT curvature along its path is negative or nearly zero, unless a doubt says otherwise. Forces had an SCF tolerance of 1e-6 eV an atom, which is looser than the default. Each energy had the default, and the program's search for lower electronic states.", "rev-vdW-DF2": "Converged in the same way in the same cell, with a cutoff of 510 eV. r²SCAN+rVV10's points didn't give its barriers, so it had a search of its own, from those paths.", "PBEsol": "Converged in the same way in the same cell, with a cutoff of 510 eV. r²SCAN+rVV10's points didn't give its barriers, so it had a search of its own, from those paths.", "HSE06+D3(BJ)": "Single points on r²SCAN+rVV10's structures, at 510 eV, with the search for lower electronic states. D3 has its published weights, under which its coefficients can jump along a path, so the barriers are HSE06's without it. Only each route's highest saddle was repeated.", "search": "The learned potential PET-MAD-S v1.6.0 and then PET-OMat-S v1.0.0, corrected to this case's 575 r²SCAN+rVV10 points, proposed the structures. From 15 unlike places it found 36 sites and traced 129 paths between sites. Exchange with the surface's atoms isn't covered. Every energy here is DFT's, but which sites a saddle joins, and the stability of each point in other directions, rest on that corrected potential. Two uncorrected potentials also relaxed starts on and between the surface's caps. DFT tried 4 proposals of theirs, which gave no site under the lowest until then. Routes that stop at a minimum beneath the surface weren't sought.", "left_out": "The energies have no zero-point or thermal part, and no spin–orbit coupling. The cell is neutral, and the surface has no defects but those named."}, "known_errors": ["Against 87 measured barriers on flat faces, mostly of metals, r²SCAN+rVV10's median error is 26% (0.08 eV), more often too high than too low, which misses our mark of 20%. Between cases that share an adatom or a substrate and differ by over 0.1 eV, it has the right order in 169 of 186 pairs, with a mean error of 47% of the mean difference. The measurements have errors too, and those of different laboratories sometimes differ severalfold. Only 9 of them aren't on metals (Ge(001), Si(001), TiO2(110), graphene), and there the median error is 31% (0.09 eV), or 26% in PBEsol.", "Against 26 measured adsorption energies of metal atoms, nearly all on metals, r²SCAN+rVV10's median error is 26% (0.53 eV; always guessing the measured median gives 15%), and it binds too strongly in 21. That misses our mark of 10%.", "A harder search from other starts, begun on another potential, was made for 19 random cases of this sort (4 slower ones, on the less symmetric faces above all, had not ended, and may do worse). It changed 1 of 18 barriers by over 0.03 eV (+0.12 eV), and 3 more had a value in only one of the searches. Rearranged structures are only met by chance, and it met one over 0.1 eV below the usual search's lowest in 4 of those cases. In one its lowest site was 0.1 eV (3%) lower.", "Thicker or wider slabs of this sort weren't tried with an adatom."], "meanings": "An adsorption energy is from the clean slab and the free atom, and is negative where the atom binds. A barrier for hopping is the highest saddle on the lowest route that was found from the adatom's lowest site to a copy of it, less that site's energy. A structure counts as rearranged, and not as a site, if an atom of the slab has left its place, or if the adatom lies over 2 Å below where it would touch the slab from above (by covalent radii). Hydrogen isn't counted in that height, and at a site the hydrogens may have turned, and one may have left its atom, by up to 4.2 Å.", "doubts": ["Some of these results are doubtful; see the notes after them."], "energies_eV": {"barrier for hopping, in the easiest direction": {"r²SCAN+rVV10": 1.142, "HSE06": 1.263}, "barrier for hopping, in any other direction": {"PBEsol": 1.231}, "adsorption energy": {"r²SCAN+rVV10": -4.216, "rev-vdW-DF2": -4.102, "PBEsol": -4.613, "HSE06+D3(BJ)": -4.103}, "adsorption energy in the rearranged structure": {"r²SCAN+rVV10": -4.566}}, "not_found": ["rev-vdW-DF2 has no barrier for hopping in the easiest direction, as its search ended with no route whose site and highest saddle it had both matched to converged ones.", "PBEsol has no barrier for hopping in the easiest direction, as its search was stopped before it had converged both the site and the saddle.", "r²SCAN+rVV10 has no barrier for hopping in any other direction, as it didn't converge on a saddle at the top of the path."], "agreement_between_methods": ["The barrier for hopping spans 0.121 eV among these 2 methods, or 10% of their mean size.", "The adsorption energy spans 0.511 eV among these 4 methods, or 12% of their mean size.", "They agree on the sign of each energy that more than one of them gives."], "routes_in_r²SCAN+rVV10": {"barrier for hopping, in the easiest direction": "The route runs along the dimer rows. On the corrected potential the route has 7 moves, of 0.2, 0.0, 2.9, 0.0, 0.2, 0.2 and 0.5 Å, and advances by (-2.7, -2.7) Å. A move of under 0.3 Å is the surface's own rearrangement, such as a dimer's flip. At its highest saddle it is mostly the surface's atoms that move."}, "sites_and_saddles_in_r²SCAN+rVV10": {"lowest site": {"nearest_neighbours_A": "1 H at 1.82, 1 Si at 2.63, 1 Si at 2.64, 1 Si at 2.69, 1 Si at 2.72, 1 H at 2.80, 1 Si at 2.83, 1 Si at 2.94", "height_over_the_clean_slab's_outermost_atom_A": -0.49, "most_displaced_atom_of_the_slab": "H, by 2.96 Å, with its neighbours 1 Hf at 1.82 Å", "adatom's_Bader_charge_e": 1.78, "adatom's_Hirshfeld_moment_muB": 0.0, "highest_filled_and_lowest_empty_level_at_the_sampled_k_points_from_the_vacuum_eV": {"r²SCAN+rVV10": [-5.54, -4.2], "HSE06+D3(BJ)": [-5.75, -3.98]}, "atoms_around_the_adatom_A": "Hf 0.00 0.00 0.00; H -0.07 -0.08 1.82; Si -0.16 2.51 -0.76; Si -2.46 -0.65 -0.68; Si 2.59 -0.22 -0.67; Si -0.66 -2.45 -0.99; H -0.18 -2.76 0.41; Si -1.47 1.05 -2.18; Si 1.25 -1.54 -2.18; Si -0.08 -0.20 -3.59; H -1.23 3.43 -0.25; H 3.50 -1.29 -0.14"}, "saddle of the hop in the easiest direction": {"energy_over_the_lowest_site_eV": 1.142, "place": "beneath the surface", "nearest_neighbours_A": "2 H at 1.94, 1 Si at 2.54, 1 Si at 2.60, 2 Si at 2.64, 2 Si at 2.74, 2 Si at 2.76", "height_over_the_clean_slab's_outermost_atom_A": -2.28, "most_displaced_atom_of_the_slab": "H, by 2.56 Å, with its neighbours 1 Si at 1.81, 1 Hf at 1.94 Å", "adatom's_Hirshfeld_moment_muB": 0.0, "highest_filled_and_lowest_empty_level_at_the_sampled_k_points_from_the_vacuum_eV": {"r²SCAN+rVV10": [-5.2, -4.48], "HSE06+D3(BJ)": [-5.4, -4.3]}, "adatom's_rough_share_of_the_motion_along_the_path": 0.0, "atoms_around_the_adatom_A": "Hf 0.00 0.00 0.00; H 0.31 1.06 1.60; H -1.06 -0.32 1.59; Si -1.45 1.45 1.50; Si 1.61 -1.61 1.25; Si -1.42 -1.38 -1.74; Si 1.38 1.42 -1.74; Si 0.06 -2.73 -0.22; Si 2.73 -0.06 -0.23; Si -2.75 0.06 -0.25; Si -0.06 2.75 -0.25; Si -0.01 0.01 -3.07; Si -3.56 -1.85 0.89; Si 1.85 3.56 0.89; Si 3.56 1.85 0.90; Si -1.85 -3.57 0.90"}, "other site 1": {"energy_over_the_lowest_site_eV": 0.316, "nearest_neighbours_A": "1 H at 1.83, 1 Si at 2.55, 1 Si at 2.64, 1 Si at 2.80, 1 Si at 2.81, 1 H at 2.82, 1 Si at 2.88, 1 Si at 2.98", "height_over_the_clean_slab's_outermost_atom_A": -0.49, "most_displaced_atom_of_the_slab": "H, by 2.50 Å, with its neighbours 1 Hf at 1.83 Å", "adatom's_Bader_charge_e": 1.67, "adatom's_Hirshfeld_moment_muB": 0.0, "highest_filled_and_lowest_empty_level_at_the_sampled_k_points_from_the_vacuum_eV": {"r²SCAN+rVV10": [-5.04, -4.08]}, "atoms_around_the_adatom_A": "Hf 0.00 0.00 0.00; H -0.06 0.13 1.82; Si -2.44 0.36 -0.61; Si 0.39 -2.51 -0.71; Si -1.01 1.49 -2.15; Si 0.87 2.48 -0.99; H 0.47 2.75 0.45; Si 2.63 0.72 -0.93; Si 1.70 -1.13 -2.16; H 3.01 0.40 0.49; Si 0.38 0.22 -3.58; H 1.46 -3.40 -0.15"}, "other site 2": {"energy_over_the_lowest_site_eV": 1.039, "nearest_neighbours_A": "1 H at 1.84, 1 H at 2.00, 1 Si at 2.59, 1 Si at 2.61, 1 Si at 2.95", "height_over_the_clean_slab's_outermost_atom_A": 0.29, "most_displaced_atom_of_the_slab": "H, by 3.03 Å, with its neighbours 1 Hf at 1.84 Å", "adatom's_Bader_charge_e": 1.39, "adatom's_Hirshfeld_moment_muB": 1.19, "cell's_moment_muB": 2.0, "highest_filled_and_lowest_empty_level_at_the_sampled_k_points_from_the_vacuum_eV": {"r²SCAN+rVV10": [-4.4, -3.72]}, "atoms_around_the_adatom_A": "Hf 0.00 0.00 0.00; H 0.92 -1.02 1.22; H -1.79 -0.76 -0.46; Si 1.60 1.29 -1.58; Si -1.13 -1.53 -1.78; Si -0.14 0.30 -2.93; Si 3.25 -0.48 -1.67; Si 0.57 -3.24 -1.69; H 0.90 -3.61 -0.28; H 3.69 -0.88 -0.29"}, "rearranged structure": {"energy_over_the_lowest_site_eV": -0.35, "nearest_neighbours_A": "2 H at 1.85, 2 Si at 2.63, 4 Si at 2.93, 2 Si at 2.96", "height_over_the_clean_slab's_outermost_atom_A": -1.68, "most_displaced_atom_of_the_slab": "H, by 2.76 Å, with its neighbours 1 Hf at 1.85 Å", "adatom's_Bader_charge_e": 1.78, "adatom's_Hirshfeld_moment_muB": 0.0, "highest_filled_and_lowest_empty_level_at_the_sampled_k_points_from_the_vacuum_eV": {"r²SCAN+rVV10": [-5.4, -4.14]}, "atoms_around_the_adatom_A": "Hf 0.00 0.00 0.00; H 1.14 1.13 0.92; H -1.13 -1.13 0.92; Si 1.82 -1.82 0.52; Si -1.82 1.82 0.52; Si 2.78 -0.09 -0.91; Si 0.09 -2.78 -0.91; Si -2.78 0.09 -0.91; Si -0.09 2.78 -0.91; Si -1.39 -1.39 -2.21; Si 1.39 1.39 -2.21; Si 0.00 0.00 -3.58"}}, "in_the_other_searches": {"rev-vdW-DF2": {"lowest site": {"nearest_neighbours_A": "1 H at 1.83, 1 Si at 2.63, 1 Si at 2.64, 1 Si at 2.69, 1 Si at 2.72, 1 H at 2.80, 1 Si at 2.83, 1 Si at 2.94", "size_of_the_adatom's_moment_muB": 0.0}}, "PBEsol": {"lowest site": {"nearest_neighbours_A": "1 H at 1.83, 1 H at 2.54, 1 Si at 2.61, 1 Si at 2.64, 1 Si at 2.65, 1 Si at 2.67, 1 Si at 2.80, 1 Si at 2.87", "size_of_the_adatom's_moment_muB": 0.0}}}, "clean_surface": {"band_edges_on_a_Γ_centred_2x2_mesh_from_the_vacuum_eV": {"r²SCAN+rVV10": [-5.19, -3.77], "HSE06+D3(BJ)": [-5.43, -3.59]}, "the_same_at_the_k_points_of_the_adatom's_runs,_which_can_miss_the_edges": {"r²SCAN+rVV10": [-5.24, -3.56], "HSE06+D3(BJ)": [-5.49, -3.37]}}, "free_atom": {"moment_muB": {"r²SCAN+rVV10": 2.0, "rev-vdW-DF2": 2.0, "PBEsol": 2.0, "HSE06+D3(BJ)": 2.0}}, "notes_on_the_results": {"doubts": ["The search in PBEsol ended with a site or path that DFT hadn't converged and that might change a barrier.", "The search in rev-vdW-DF2 and PBEsol stopped at its limit of paths or time, with rival routes untraced, so a barrier may be too high, and the direction that is called the easiest is only the easiest that was found.", "r²SCAN+rVV10 converged on a lower saddle than the one given, which the search's last paths don't include, so it may have missed a lower route.", "The search met a structure in which the atom has gone beneath the surface, or displaced or reacted with its atoms, and which is 0.35 eV lower in r²SCAN+rVV10, 0.32 eV lower in rev-vdW-DF2 and 0.76 eV lower in PBEsol. So any barriers are those of a metastable adatom, and the barrier to that structure, which wasn't calculated, may be lower.", "In r²SCAN+rVV10 and PBEsol a path between sites that is lower than the hop leads down into a rearranged structure, on the corrected potential. It wasn't counted as a hop, so the atom may well sink or react before it hops, and no rates are given.", "At the lowest site one Si–H bond has gone from 1.49 to 3.51 Å, with that H 1.82 Å from the adatom. So the adsorption energy includes a partial or whole reaction with the surface, and a hop may break and remake such bonds. Routes on which the atom carries that H away weren't counted, and may be far easier.", "The saddle of the hop in the easiest direction lies beneath the surface.", "For the saddle of the hop in the easiest direction, the program warned in HSE06+D3(BJ) that D3's coefficients switch near this geometry, which affects the adsorption energy."]}, "run_times": ["r²SCAN+rVV10 relaxation of a clean slab (80 atoms): 49 s on 16 vCPUs (AMD EPYC).", "search for sites and paths on the learned potential PET-MAD-S v1.6.0 (81 atoms): 1,467 s on 8 vCPUs (AMD EPYC).", "r²SCAN+rVV10 single points that steer the search in the DFT code, 74 runs (81 atoms): 52 to 587 s each on 16 vCPUs (AMD EPYC, AMD EPYC 9755, Intel Xeon, Intel Xeon 6975P-C).", "search for sites and paths on the learned potential PET-OMat-S v1.0.0, corrected to the DFT points so far, 27 runs (81 atoms): 1,747 to 14,051 s each on 16 vCPUs (AMD EPYC, Intel Xeon).", "r²SCAN+rVV10 points that settle a minimum, and its search for lower states, in the DFT code, 8 runs (81 atoms): 155 to 1,030 s each on 16 vCPUs (AMD EPYC, Intel Xeon).", "r²SCAN+rVV10 points that settle a saddle, and its search for lower states, in the DFT code, 12 runs (81 atoms): 87 to 800 s each on 16 vCPUs (AMD EPYC, Intel Xeon).", "search for sites between the caps, on the learned potential PET-MAD-S v1.6.0 (81 atoms): 134 s on 16 vCPUs (AMD EPYC).", "search for sites between the caps, on the learned potential PET-OMat-S v1.0.0 (81 atoms): 103 s on 16 vCPUs (AMD EPYC).", "r²SCAN+rVV10 single points that steer the search in the DFT code, 90 runs (81 atoms): 10 to 38 s each on one H100.", "r²SCAN+rVV10 points that settle a saddle, and its search for lower states, in the DFT code, 25 runs (81 atoms): 26 to 210 s each on one H100.", "r²SCAN+rVV10 points that settle a minimum, and its search for lower states, in the DFT code, 2 runs (81 atoms): 32 to 61 s each on one H100.", "r²SCAN+rVV10 single point of a clean slab, with the search for lower states, in the DFT code (80 atoms): 44 s on 16 vCPUs (AMD EPYC).", "r²SCAN+rVV10 states of a free atom in the DFT code (1 atoms): 101 s on 8 vCPUs (AMD EPYC).", "r²SCAN+rVV10 single point of a clean slab, for its band edges, in the DFT code (80 atoms): 6 s on one H200.", "rev-vdW-DF2 relaxation of a clean slab, 2 runs (80 atoms): 25 to 51 s each on 16 vCPUs (AMD EPYC).", "rev-vdW-DF2 single point of a clean slab, with the search for lower states, in the DFT code (80 atoms): 38 s on 16 vCPUs (AMD EPYC).", "rev-vdW-DF2 states of a free atom in the DFT code (1 atoms): 42 s on 8 vCPUs (AMD EPYC).", "rev-vdW-DF2 points that settle a minimum, and its search for lower states, in the DFT code, 6 runs (81 atoms): 28 to 68 s each on one H100.", "rev-vdW-DF2 points that settle a saddle, and its search for lower states, in the DFT code, 21 runs (81 atoms): 27 to 76 s each on one H100.", "rev-vdW-DF2 single points that steer the search in the DFT code, 51 runs (81 atoms): 12 to 31 s each on one H100.", "PBEsol relaxation of a clean slab, 2 runs (80 atoms): 16 to 35 s each on 16 vCPUs (AMD EPYC).", "PBEsol single point of a clean slab, with the search for lower states, in the DFT code (80 atoms): 31 s on 16 vCPUs (AMD EPYC).", "PBEsol states of a free atom in the DFT code (1 atoms): 37 s on 8 vCPUs (AMD EPYC).", "PBEsol points that settle a minimum, and its search for lower states, in the DFT code, 3 runs (81 atoms): 29 to 69 s each on one H100.", "PBEsol points that settle a saddle, and its search for lower states, in the DFT code, 15 runs (81 atoms): 25 to 121 s each on one H100.", "PBEsol single points that steer the search in the DFT code, 42 runs (81 atoms): 11 to 43 s each on one H100.", "HSE06+D3(BJ) single point of a clean slab, with the search for lower states, in the DFT code (80 atoms): 23 s on one H200.", "HSE06+D3(BJ) states of a free atom in the DFT code (1 atoms): 104 s on 8 vCPUs (AMD EPYC).", "HSE06+D3(BJ) single point of a clean slab, for its band edges, in the DFT code (80 atoms): 9 s on one H200.", "HSE06+D3(BJ) single points, with the search for lower states, in the DFT code (81 atoms): 54 s on one H100."]}